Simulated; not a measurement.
{"formula": "NaCuZrS3", "space_group": "Cmcm", "property": "point defect", "of": {"defect": "Cu on Zr's site"}, "method": {"name": "HSE06 supercell at one k-point, with the atoms held where r²SCAN left them after a search in PBEsol, and corrected for its size", "program": "VASP 6.6.1, with our DFT code for the band gap and the permittivities, and pydefect 0.10.1 for the correction"}, "notes": ["Charges from +3 to −3 were calculated, in a supercell of 60 atoms whose images lie 9.8 Å apart. There, at one mean-value k-point, away from Γ, VASP relaxed 25 defect structures with PBEsol, and then, with r²SCAN, the best at each charge that the defect held. A relaxation stops, often at its first step in the second functional, once it is predicted to gain under 4 meV more in the first or 8 meV in the second, and that gain is counted. One that runs out of steps may have up to 50 meV left. The size correction (after Kumagai and Oba) uses a static permittivity of 10 to 69 by axis.", "VASP then ran HSE06 on five of the defect's structures and on the perfect cell, with the atoms held. Those are the states that were stable in r²SCAN or might become so, with any other spin that lay lowest in PBEsol but that neither of the two could hold, and the hybrid hasn't tested any other charge. The valence-band top is the perfect cell's highest level, moved by r²SCAN's step from its k-point to the true top, and the gap of 1.4 eV is HSE06's by our DFT code.", "Where Cu has a partly filled d or f shell, its levels are less sure, since its structures and spins come from semilocal functionals, and a hybrid too can misplace such a shell.", "Each charge's spin was chosen at a k-point that splits degenerate levels, and in PBEsol unless another came close there, so a higher one may be the true one. Only the nearest neighbours are listed, so longer bonds may be left out.", "The remaining notes are on the crystal's structure and ground state.", "r²SCAN puts Cu's and Ag's filled d levels too high, so such a compound's gap is typically 0.6 to 1.1 eV too narrow, and can close."], "caution": "Some of these results are doubtful; see the notes after them.", "values": {"host_band_gap_eV": 1.4, "stable_charges": [0, -1, -2, -3], "transition_levels": [{"charges": "0/-1", "above_valence_band_eV": null, "below_conduction_band_eV": null}, {"charges": "-1/-2", "above_valence_band_eV": 0.17, "below_conduction_band_eV": 1.24}, {"charges": "-2/-3", "above_valence_band_eV": 0.72, "below_conduction_band_eV": 0.68}]}, "structure": {"cell": {"a": 3.704, "b": 12.969, "c": 9.782}, "sites": [["Na", "4c", 0, 0.2501, 0.25], ["Cu", "4c", 0, 0.5302, 0.25], ["Zr", "4a", 0, 0, 0], ["S", "4c", 0, 0.9229, 0.25], ["S", "8f", 0, 0.3693, 0.5604]], "relaxed_in": "r²SCAN", "starting_structure": "a calculated one from the Materials Project"}, "ground_state": {"method": "r²SCAN", "program": "our DFT code", "energy_above_hull_meV_per_atom": 0, "magnetic_order": "none"}, "notes_on_the_results": {"notes": ["A carrier that is widely spread in r²SCAN isn't shown to be localised in the hybrid. In so small a cell its exchange with itself and the size correction then make its level too deep, so that isn't settled. In our tests such acceptors came out 0.15 to 0.35 eV deeper than measured.", "As the Fermi level rises through the gap, the defect's charge goes from 0 to −1, then −2, then −3. (0/−1) isn't settled, and came out 0.08 eV above the valence-band top and 1.32 eV below the conduction-band bottom. (−1/−2) lies 0.17 eV above the valence-band top and 1.24 eV below the conduction-band bottom. (−2/−3) lies 0.72 eV above the valence-band top and 0.68 eV below the conduction-band bottom. No positive state was found to be stable in the gap (though the crossing (+1/0) lies only 0.09 eV inside the valence band).", "Counting from the valence-band top, the study from r²SCAN's energies, in the same gap, has (0/−1) not settled; (−1/−2) at 0.51 eV; (−2/−3) at 0.81 eV.", "At a charge of −3, it has 3 S at 2.24 to 2.32 Å and 2 Cu at 2.49 to 3.06 Å, where Zr had 6 S at 2.58 to 2.64 Å and 4 Cu at 3.09 Å (of which 2 Cu are now 3.42 to 3.97 Å away and 3 S are now 3.34 to 3.48 Å away), and lies 1.0 Å off the site. At a charge of −2, with one unpaired electron and 51% of the atoms' spin on one Cu, it has 6 S at 2.48 to 2.76 Å and 4 Cu at 3.12 Å, where Zr had 6 S at 2.58 to 2.64 Å and 4 Cu at 3.09 Å. At a charge of −1, it has 6 S at 2.36 to 2.79 Å and 4 Cu at 3.12 Å, where Zr had 6 S at 2.58 to 2.64 Å and 4 Cu at 3.09 Å. At a charge of 0, with one unpaired electron and 50% of the atoms' spin on two S and four Cu, it has 6 S at 2.35 to 2.79 Å and 4 Cu at 3.10 Å, where Zr had 6 S at 2.58 to 2.64 Å and 4 Cu at 3.09 Å."], "on_the_method": {"known_error": "This sort of defect wasn't checked systematically, but donors' levels deeper than 0.1 eV were 0.3 eV from measured ones on average, and anion vacancies' 0.5 eV."}}, "run_times": {"this_property": ["Our DFT code, r²SCAN single point (12 atoms, 48 k-points): 5 s on 4 vCPUs (AMD EPYC).", "Our DFT code, HSE06 single point with band energies (12 atoms, 96 k-points, bands at 1 k-point): 95 s on 16 vCPUs (AMD EPYC).", "Our DFT code, r²SCAN single point with band energies (12 atoms, 96 k-points, bands at 4 k-points): 12 s on 4 vCPUs (AMD EPYC).", "Our DFT code, r²SCAN DFPT Γ-point phonons, permittivity and Born charges with their ground state (12 atoms, 120 k-points, 675-point k-mesh for the density and further k-points of its own for the field's response): 2.2 min on 16 vCPUs (AMD EPYC).", "pydefect, finite-size charge corrections, 34 runs: 2 to 4 s each on 4 vCPUs (AMD EPYC), summing to 1.7 min.", "Its runs, timed or not, include those on the perfect crystal, and the semilocal search for the defect's structures."]}}